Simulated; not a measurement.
{"formula": "Ag3NbBr2Cl6", "space_group": "C2/m", "property": "band gap", "method": {"name": "HSE06, without phonons or spin–orbit coupling, but for the values that name the coupling", "program": "dft", "known_error": "In our tests on nine compounds of Cu with an early transition metal, HSE06 was usually too wide, by 0.3 eV on average, and in two such oxides of Ag it was within 0.25."}, "notes": ["Coordinates of k are in the reciprocal axes of the conventional cell."], "values": {"band_gap_eV": 1.57, "gap_type": "direct", "valence_top_at": "zone-boundary point k = (1, 0, −0.5)", "conduction_bottom_at": "zone-boundary point k = (1, 0, −0.5)", "least_direct_gap_eV": 1.57, "band_gap_with_spin_orbit_eV": 1.54}, "structure": {"cell": {"a": 14.436, "b": 7.297, "c": 5.741, "beta": 94.52}, "sites": [["Ag", "2a", 0, 0, 0], ["Ag", "4f", 0.25, 0.25, 0.5], ["Nb", "2d", 0, 0.5, 0.5], ["Br", "4i", 0.1797, 0, 0.2152], ["Cl", "4i", 0.3759, 0, 0.7452], ["Cl", "8j", 0.0771, 0.2679, 0.7329]], "relaxed_in": "r²SCAN+rVV10", "starting_structure": "a calculated one from the Alexandria database"}, "ground_state": {"method": "r²SCAN+rVV10", "program": "dft", "energy_above_hull_meV_per_atom": 30, "band_gap_eV": 0.95, "magnetic_order": "none"}, "notes_on_the_results": {"notes": ["The conduction bands are as low at the zone-boundary point k = (1, 0, 0), to within 0.01 eV.", "The gap with spin–orbit coupling is HSE06's, less the 0.03 eV that the coupling takes from the gap in r²SCAN on this structure."]}, "run_times": {"this_property": ["HSE06 single point with band energies (12 atoms, 48 k-points, bands at 4 k-points): 32 s on 16 vCPUs (Intel Xeon).", "r²SCAN single point, 2 runs (12 atoms): 10 s (32 k-points) and 23 s (120 k-points) on 4 vCPUs (Intel Xeon).", "r²SCAN single point with band energies, 2 runs (12 atoms, 90 k-points): 9 s (bands at 34 k-points) and 17 s (bands at 113 k-points) on 16 vCPUs (Intel Xeon).", "r²SCAN single point with band energies, 2 runs (12 atoms, 90 k-points, bands at 10 k-points): 18 to 21 s each on 4 vCPUs (Intel Xeon).", "r²SCAN+SOC single point with band energies (12 atoms, 48 k-points, with a search for the band edges over many further k-points): 20 s on 16 vCPUs (Intel Xeon).", "Together these used 26 vCPU-minutes.", "Of these, the runs added for a study of the band edges with spin–orbit coupling (methods run: r²SCAN, r²SCAN+SOC) used 17 vCPU-minutes.", "A calculation may also rest on runs that weren't added for it."]}}